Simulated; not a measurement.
{"formula": "EuSn2Br6", "space_group": "R-3m", "property": "electric field gradients and quadrupole couplings", "method": {"name": "r²SCAN+rVV10", "program": "dft", "known_error": "In our tests on 74 crystals, none a known magnet or with a U, 83 quadrupole couplings lay typically 10% from the measured ones, but small ones can be far off, and in four salts with nearly degenerate d orbitals Fe's Mössbauer splittings were mostly 1.6 to 3 times too large."}, "notes": ["The gradients are for atoms at rest. Vzz is the tensor's principal value of largest size. A coupling is the size of eQVzz/h, for the isotope's tabulated quadrupole moment Q (Stone, IAEA, INDC(NDS)-0833, 2021). A site's number counts its element's sites in the structure's order.", "Spin–orbit coupling is left out, which can move the gradients at and beside Eu and Sn. In our tests it moved some heavy elements' by next to nothing, and Bi's in Bi₂Se₃ by over half.", "We haven't compared a gradient at Eu with measurement, so the known error doesn't cover it.", "The gradients are those of the magnetic state, whose order, uneven filling of the orbitals or slight distortion can give a site a gradient or an asymmetry that the structure's symmetry forbids. Where it makes a site's atoms differ, the largest is given. An NQR line leaves out the hyperfine field of that order, which would split it.", "The remaining notes are on the crystal's structure and ground state.", "r²SCAN can make the volume of a compound of divalent Eu 5% too small."], "caution": "Some of these results are doubtful; see the notes after them.", "structure": {"cell": {"a": 4.368, "c": 55.989}, "sites": [["Eu", "3a", 0, 0, 0], ["Sn", "6c", 0, 0, 0.4446], ["Br", "6c", 0, 0, 0.0821], ["Br", "6c", 0, 0, 0.193], ["Br", "6c", 0, 0, 0.3044]], "relaxed_in": "r²SCAN+rVV10", "starting_structure": "a calculated one, made by putting other elements into a structure from the Materials Project or the Crystallography Open Database and relaxing it with the learned potential PET-OMat"}, "values": {"sites": {"Eu": {"Vzz_1e21_V_per_m2": 3.67, "asymmetry": 0.0, "isotope": "151Eu", "quadrupole_coupling_size_MHz": 80.2, "highest_NQR_line_MHz": 24.1}, "Sn": {"Vzz_1e21_V_per_m2": 1.82, "asymmetry": 0.0}, "Br1": {"Vzz_1e21_V_per_m2": -2.13, "asymmetry": 0.0, "Vzz_axis": "along c", "isotope": "79Br", "quadrupole_coupling_size_MHz": 15.9, "highest_NQR_line_MHz": 7.93}, "Br2": {"Vzz_1e21_V_per_m2": -2.56, "asymmetry": 0.0, "Vzz_axis": "along c", "isotope": "79Br", "quadrupole_coupling_size_MHz": 19.1, "highest_NQR_line_MHz": 9.54}, "Br3": {"Vzz_1e21_V_per_m2": -1.62, "asymmetry": 0.0, "Vzz_axis": "along c", "isotope": "79Br", "quadrupole_coupling_size_MHz": 12.1, "highest_NQR_line_MHz": 6.05}}}, "ground_state": {"method": "r²SCAN+rVV10", "program": "dft", "energy_above_hull_meV_per_atom": 58, "magnetic_order": "ferromagnetic", "kind_of_order_is_decided_in_this_method": false}, "notes_on_the_results": {"notes": ["By Löwdin's projections, Br1's p orbital along the axis of Vzz holds 1.80 electrons, and the two across it 1.77 each on average; Br2's p orbital along the axis of Vzz holds 1.81 electrons, and the two across it 1.77 each on average; Br3's p orbital along the axis of Vzz holds 1.80 electrons, and the two across it 1.79 each on average. These counts move charge from anions to cations, so they compare only between sites with like neighbours, and to about 0.03 electron. In our tests an imbalance of under 0.2 electron followed the gradient poorly.", "At Eu and Sn, a coarser mesh of k-points may change the gradient by up to a quarter, or by 0.04 × 10²¹ V/m² where it is small.", "The remaining notes are on the crystal's structure and ground state.", "The magnetic order is undecided, since the lowest states are too close to rank with confidence.", "r²SCAN puts europium's filled 4f states too high, which often closes a gap, and then makes its magnetic order unreliable. In that functional the crystal's electrons nearly fill whole bands, so the real one may well be a semiconductor.", "Spin–orbit coupling takes the ground state's density of states at the Fermi level from 0.19 to 0.07 per eV per atom.", "r²SCAN+rVV10 can choose the wrong magnetic order in a metal."]}, "run_times": {"this_property": ["r²SCAN+rVV10 single point with electric field gradients, 2 runs (9 atoms, spin-polarised): 49 s (675 k-points) and 2.0 min (1,600 k-points) on 16 vCPUs (Intel Xeon).", "r²SCAN+rVV10 single point (9 atoms, 338 k-points, spin-polarised): 44 s on 16 vCPUs (Intel Xeon).", "Together these used 57 vCPU-minutes."]}}